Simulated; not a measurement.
{"formula": "Eu5Cd2Sb5F", "space_group": "Cmcm", "property": "orbital make-up of the electronic states", "method": {"name": "r²SCAN+rVV10, with Löwdin's projections of the states", "program": "our DFT code", "known_error": "In our tests on 61 crystals, our DFT code and VASP agreed within 0.05 eV on a centre and 1 point on a share nine times in ten, but another choice of orbitals often changes a share by 10 to 60% of itself, and typically moves a centre by 0.1 eV, or by 0.3 for an early metal's d and 0.7 for a metal's p."}, "notes": ["Our DFT code projects the states on free atoms' orbitals, made orthogonal by Löwdin's method, and our own script averages over energy, so counts and shares are approximate.", "A shell's centre is the mean energy of the middle 80% of its filled states, over all its element's atoms, and its marks are the means around their 10% and 90% points. Its count includes its share of the bonds, so a formally empty shell has one too.", "What a shell has below the lowest energy that is counted, as in the 2s bands of N, O and F, is left out, so its count can be short.", "In our tests against measurement (in arXiv:1505.05245 and arXiv:2007.11150), r²SCAN put the d states of Zn and Cd 1.6 to 3.2 eV too high.", "Energies are from the Fermi level, and states are counted down to −12 eV, or −17 for Cd 4d and Sb 5s. A shell may have gaps between its marks, so its centre is a mean and needn't be a level. Weight in a distant band can pull a mark far out, and the centre too.", "Densities of states are of both spins, and are converged to about 5%, except beside narrow peaks and in dips. Those at the Fermi level are averaged over about 0.1 eV, so beside a steep edge they take in its tail.", "The rest of the states lies in shells that aren't named, such as most elements' outer s, or in no orbital, as between the atoms. Most metals' empty p shells aren't projected on, so their neighbours' counts and shares take in part of that weight.", "The d shell of Eu is wide enough to take in part of the neighbours' states, so its weight in the filled states and at the Fermi level can be too high.", "These states are calculated without spin–orbit coupling, which would split Eu 4f and Sb 5p.", "The remaining notes are on the crystal's structure and ground state.", "r²SCAN puts Eu's filled 4f levels too high, which narrows the gap of a compound of divalent Eu or closes it, and its volume can be 5% too small."], "caution": "The crystal's structure or ground state is in some doubt; see the notes after the results.", "values": {"filled_shells": {"Eu 5d": {"electrons_per_atom": 1.5, "centre_eV": -3.59, "lower_mark_eV": -9.4, "upper_mark_eV": -1.0}, "Eu 4f": {"electrons_per_atom": 6.9, "centre_eV": -0.33, "lower_mark_eV": -0.4, "upper_mark_eV": -0.2}, "Cd 4d": {"electrons_per_atom": 9.9, "centre_eV": -9.55, "lower_mark_eV": -10.2, "upper_mark_eV": -8.9}, "Sb 5s": {"electrons_per_atom": 1.5, "centre_eV": -9.5, "lower_mark_eV": -10.7, "upper_mark_eV": -7.0}, "Sb 5p": {"electrons_per_atom": 3.8, "centre_eV": -2.57, "lower_mark_eV": -4.6, "upper_mark_eV": -1.3}, "F 2p": {"electrons_per_atom": 5.5, "centre_eV": -7.09, "lower_mark_eV": -7.2, "upper_mark_eV": -7.0}}, "states_at_the_fermi_level_per_eV_per_atom": 0.33, "mean_states_per_eV_per_atom_in_ranges_from_the_fermi_level": {"−1.5 to 0 eV": 1.94, "−0.3 to 0 eV": 2.88, "0 to 0.3 eV": 0.18, "0 to 1.5 eV": 0.36}, "shares_at_the_fermi_level_percent": {"Eu 4f": 71, "Sb 5p": 15, "Eu 5d": 10, "Sb 5s": 1, "the rest": 2}, "states_at_the_fermi_level_per_eV_per_atom_of_its_element": {"Eu 5d": 0.089, "Eu 4f": 0.62, "Cd 4d": 0.004, "Sb 5s": 0.009, "Sb 5p": 0.13, "F 2p": 0.014}}, "structure": {"cell": {"a": 4.655, "b": 21.529, "c": 14.592}, "sites": [["Eu", "4a", 0, 0, 0], ["Eu", "4c", 0, 0.0937, 0.25], ["Eu", "4c", 0, 0.9004, 0.25], ["Eu", "8f", 0, 0.2697, 0.1206], ["Cd", "8f", 0, 0.3696, 0.5836], ["Sb", "4c", 0, 0.7064, 0.25], ["Sb", "8f", 0, 0.1509, 0.5237], ["Sb", "8f", 0, 0.4978, 0.6499], ["F", "4c", 0, 0.3447, 0.25]], "relaxed_in": "r²SCAN+rVV10", "starting_structure": "a measured one from the Crystallography Open Database"}, "ground_state": {"method": "r²SCAN+rVV10", "program": "our DFT code", "energy_above_hull_meV_per_atom": 0, "magnetic_order": "ferromagnetic", "kind_of_order_is_decided_in_this_method": false}, "notes_on_the_results": {"notes": ["Within 1.5 eV of the Fermi level the density of states, per eV and atom and averaged over about 0.1 eV, is highest (10.39) at −0.35 eV. It stays above half of that from −0.47 to −0.23 eV. Within 1.5 eV of the Fermi level it is lowest (0.12) at +0.35 eV.", "The remaining notes are on the crystal's structure and ground state.", "The magnetic order is undecided, since the lowest states are too close to rank with confidence.", "Spin–orbit coupling takes the ground state's density of states at the Fermi level from 0.33 to 0.81 per eV per atom. So large a change may come from a sharp peak, and is then unreliable.", "r²SCAN+rVV10 can choose the wrong magnetic order in a metal."]}, "run_times": {"this_property": ["Our DFT code, r²SCAN+rVV10 single point with density of states (26 atoms, 192 k-points, 1,125-point k-mesh for the density of states, spin-polarised): 34 min on 16 vCPUs (Intel Xeon)."]}}